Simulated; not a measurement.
{"formula": "TlCuPaTe4", "space_group": "P2_1/m", "property": "orbital make-up of the electronic states", "method": {"name": "r²SCAN+rVV10, with Löwdin's projections of the states", "program": "our DFT code", "known_error": "In our tests on 61 crystals, our DFT code and VASP agreed within 0.05 eV on a centre and 1 point on a share nine times in ten, but another choice of orbitals often changes a share by 10 to 60% of itself, and typically moves a centre by 0.1 eV, or by 0.3 for an early metal's d and 0.7 for a metal's p."}, "notes": ["Our DFT code projects the states on free atoms' orbitals, made orthogonal by Löwdin's method, and our own script averages over energy, so counts and shares are approximate.", "A shell's centre is the mean energy of the middle 80% of its filled states, over all its element's atoms, and its marks are the means around their 10% and 90% points. Its count includes its share of the bonds, so a formally empty shell has one too.", "Energies are from the Fermi level, and states are counted down to −12 eV, or −17 for Tl 6s, Tl 6p, Pa 6d, Te 5s and Te 5p. A shell may have gaps between its marks, so its centre is a mean and needn't be a level. Weight in a distant band can pull a mark far out, and the centre too.", "In reality the 5f states of Pa are much changed by spin–orbit coupling and by correlation, which are left out, so their figures are only a rough guide.", "Densities of states are of both spins, and are converged to about 5%, except beside narrow peaks and in dips. Those at the Fermi level are averaged over about 0.1 eV, so beside a steep edge they take in its tail.", "The rest of the states lies in shells that aren't named, such as most elements' outer s, or in no orbital, as between the atoms. Most metals' empty p shells aren't projected on, so their neighbours' counts and shares take in part of that weight.", "The d shell of Pa is wide enough to take in part of the neighbours' states, so its weight in the filled states and at the Fermi level can be too high.", "These states are calculated without spin–orbit coupling, which would split Te 5p and Tl 6p.", "The remaining notes are on the crystal's structure and ground state.", "Few compounds of Pa have been made, so a missing competing phase is likelier than usual.", "DFT can miss strong correlation in the 5f bands of protactinium, so the real states at the Fermi level may be quite different."], "structure": {"cell": {"a": 7.354, "b": 6.255, "c": 9.569, "beta": 108.9}, "sites": [["Tl", "2e", 0.2379, 0.25, 0.0529], ["Cu", "2e", 0.7262, 0.25, 0.6706], ["Pa", "2e", 0.2731, 0.25, 0.5636], ["Te", "2e", 0.5629, 0.25, 0.8657], ["Te", "2e", 0.5638, 0.25, 0.3946], ["Te", "4f", 0.0174, 0.5056, 0.712]], "relaxed_in": "r²SCAN+rVV10", "starting_structure": "a calculated one from the Alexandria database"}, "values": {"filled_shells": {"Tl 6s": {"electrons_per_atom": 1.9, "centre_eV": -5.35, "lower_mark_eV": -6.6, "upper_mark_eV": -2.0}, "Tl 6p": {"electrons_per_atom": 1.1, "centre_eV": null, "lower_mark_eV": null, "upper_mark_eV": -1.4}, "Cu 3d": {"electrons_per_atom": 9.7, "centre_eV": -3.04, "lower_mark_eV": -4.0, "upper_mark_eV": -1.6}, "Pa 6d": {"electrons_per_atom": 3.0, "centre_eV": null, "lower_mark_eV": null, "upper_mark_eV": -1.4}, "Pa 5f": {"electrons_per_atom": 1.8, "centre_eV": -1.5, "lower_mark_eV": -3.6, "upper_mark_eV": -0.4}, "Te 5s": {"electrons_per_atom": 1.7, "centre_eV": -11.35, "lower_mark_eV": -12.6, "upper_mark_eV": -7.8}, "Te 5p": {"electrons_per_atom": 4.2, "centre_eV": -2.91, "lower_mark_eV": -5.4, "upper_mark_eV": -1.1}}, "states_at_the_fermi_level_per_eV_per_atom": 0.19, "mean_states_per_eV_per_atom_in_ranges_from_the_fermi_level": {"−1.5 to 0 eV": 0.57, "−0.3 to 0 eV": 0.13, "0 to 0.3 eV": 0.48, "0 to 1.5 eV": 1.35}, "shares_at_the_fermi_level_percent": {"Pa 5f": 65, "Te 5p": 24, "Pa 6d": 4, "Cu 3d": 3, "Te 5s": 1, "Tl 6p": 1, "the rest": 2}, "states_at_the_fermi_level_per_eV_per_atom_of_its_element": {"Tl 6s": 0.001, "Tl 6p": 0.013, "Cu 3d": 0.036, "Pa 6d": 0.048, "Pa 5f": 0.84, "Te 5s": 0.004, "Te 5p": 0.078}}, "ground_state": {"method": "r²SCAN+rVV10", "program": "our DFT code", "energy_above_hull_meV_per_atom": 0, "magnetic_order": "none"}, "notes_on_the_results": {"notes": ["Part of Tl 6p lies far down, among the s bands, which pull its lower mark down to −11.6 eV, and can pull its centre too, which comes out at −4.57 eV, so neither is given as a value.", "Part of Pa 6d lies far down, among the s bands, which pull its lower mark down to −11.2 eV, and can pull its centre too, which comes out at −3.98 eV, so neither is given as a value.", "Within 1.5 eV of the Fermi level the density of states, per eV and atom and averaged over about 0.1 eV, is highest (3.27) at +0.50 eV. It stays above half of that from +0.33 to +0.97 eV. Within 1.5 eV of the Fermi level it is lowest (0.11) at −0.30 eV.", "The remaining notes are on the crystal's structure and ground state.", "Spin–orbit coupling takes the ground state's density of states at the Fermi level from 0.19 to 0.29 per eV per atom."]}, "run_times": {"this_property": ["Our DFT code, r²SCAN+rVV10 single point with density of states (14 atoms, 120 k-points, 880-point k-mesh for the density of states): 77 s on 16 vCPUs (AMD EPYC)."]}}